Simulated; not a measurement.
{"formula": "Sr4PdPt3", "space_group": "Pmm2", "property": "Bader charges", "method": {"name": "r²SCAN, with Bader's analysis of the density", "program": "our DFT code", "known_error": "In our tests on over 100 crystals, our DFT code's and VASP's mean charges of an element differed by 0.01 e in the median, and by about 0.3 e at most, in perchlorates, where our DFT code's match a calculation with all the electrons."}, "notes": ["Sites are numbered by element in the order of the structure's list, and are given only where an element's atoms differ by 0.05 e or more.", "A Bader charge is not an oxidation state: in a salt it's usually smaller, and in an alloy it also counts how the atoms share the space.", "Our own script averages the atoms' charges, and gives any maximum of the density on a bond between two like atoms of a non-metal or metalloid to those atoms.", "Electrons between the atoms, as in an electride, count as an atom's unless the density has a maximum there.", "The values leave out spin–orbit coupling."], "values": {"mean_charges_e": {"Sr": 1.34, "Pd": -1.13, "Pt": -1.41}, "charges_of_unlike_sites_e": {"Pt1": -1.46, "Pt2": -1.38, "Pt3": -1.38}, "mean_basin_volumes_Å3": {"Sr": 19.8, "Pd": 31.6, "Pt": 33.9}}, "structure": {"cell": {"a": 4.232, "b": 4.505, "c": 11.138}, "sites": [["Sr", "1a", 0, 0, 0], ["Sr", "1b", 0, 0.5, 0.2772], ["Sr", "1c", 0.5, 0, 0.4934], ["Sr", "1d", 0.5, 0.5, 0.7776], ["Pd", "1a", 0, 0, 0.7066], ["Pt", "1b", 0, 0.5, 0.566], ["Pt", "1c", 0.5, 0, 0.2096], ["Pt", "1d", 0.5, 0.5, 0.0647]], "relaxed_in": "r²SCAN", "starting_structure": "a calculated one from the Alexandria database"}, "ground_state": {"method": "r²SCAN", "program": "our DFT code", "energy_above_hull_meV_per_atom": 21, "magnetic_order": "none"}, "run_times": {"this_property": ["Our DFT code, r²SCAN single point with Bader charges (8 atoms, 432 k-points): 37 s on 4 vCPUs (AMD EPYC)."]}}